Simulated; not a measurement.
{"film": "amorphous Ga–Zn oxide (Ga:Zn = 5:1)", "defect": "one H in an oxygen vacancy", "series": "Single H atoms in oxygen vacancies in amorphous Ga–Zn oxide (Ga:Zn = 5:1), from site to site", "method": "Plane-wave PAW DFT in our DFT code, at the one k-point (¼, ¼, ¼) and at the film's own fixed lattice. r²SCAN found the structures, with the middle of a smooth cutoff at 330 eV in the searches and then at 540 eV. HSE06, DD-PBE0 and HISS are single points at those structures, at 510 eV. DD-PBE0 has 1/ε∞ = 0.309 of exact exchange, by the film's calculated ε∞, and HISS is a double range-separated hybrid. An even number of electrons was relaxed without spin, and then tested for a lower magnetic state in r²SCAN, but in the hybrids only at saddles with a narrow gap. \"HSE06, relaxed\" is no single point, but has each structure converged again in HSE06. At each charge DFT relaxed starting structures about the site, and for a full shell that stayed there a learned potential proposed more. The lowest form at the site was taken, which needn't be the lowest in the cell. Where hops were searched, it then settled, step by step, into any lower minimum that it reaches with its electrons kept, either over less than 0.2 eV or, if that minimum is no hop away, by a way no higher than its lowest hop. Values are for the settled form unless they say otherwise. Only forms with the H on metal were searched, and a hydroxyl beside trapped electrons may lie lower. Further electrons count as the defect's if a metal within 4.2 Å of the H has a good share of them, so their trap may be a new bond beside it. Some starts at −1 moved metals or an O by 1 to 3 Å to make room for one, and how fast such a form arises is unknown. The learned potential followed up only the first round of those starts, and only where that gave a new or lower form. A formation energy has the Fermi level at the conduction edge, counts O from ½O₂ and H from ½H₂ at rest, and has Kumagai and Oba's correction for a charge's images. A level (q/q′) is the Fermi level at which those charges tie. Levels are counted from the same method's conduction edge in the perfect cell, with its atoms at rest, so a negative one is in the gap and a positive one in the band. That edge is at Γ, from a 2×2×2 mesh. Electrons that spread over more than a quarter of the atoms are the band's, and give no value. Atoms' shares and charges, lengths and harmonic wavenumbers are r²SCAN's. A free energy adds the ideal gas and three modes for each atom that comes or goes, and no other change in the film's vibrations or edges. To see whether the glass itself had relaxed, each full shell's form was undone, with any missing O put back in the best of up to 25 holes. A form one hop away wasn't, and may include such a gain. It's the end of one of the lowest few hops, and others may end lower. In, Ga and Zn count as bonded to O within 2.65, 2.35 and 2.5 Å, and to H within 2.45, 2.2 and 2.25. A bond to O is broken or made if it passes that by 0.15 Å on both sides. Coordinates are in Å from the O, the vacant site, the H or the middle of two H.", "film's_making": "The film is modelled by 8 cubic, periodic and stoichiometric cells of 174 atoms, with no surface and no hydrogen of their own. A learned potential cooled each from a melt, at 10 K/ps from 1,900 to 700 K, at no pressure. r²SCAN relaxed the cells to zero pressure, though a cube keeps a shear stress of about 1 GPa, and aged them: it put a vacancy (neutral, and +2) or a proton at each O, or a hydride beside each metal atom, relaxed, undid that and relaxed again, and kept any form that was over 0.04 eV lower with no O–O or metal–metal bond. A wider search can still find lower ones. A sputtered or ALD film isn't made so, and its structure may differ.", "known_errors": "At 34 sites r²SCAN's search was repeated with twice the effort and another seed. Of their 60 forms, 49 kept their energy within 0.05 eV. Seven came out lower, by up to 0.4 eV (about 30% of r²SCAN's gap), and four higher, by up to 0.75. Forms in five compositions were relaxed again in cells eight times as large, in r²SCAN at the lower cutoff and with no new search. Some bare vacancies then gave their electrons to the band, and fell by 0.4 to 1.5 eV (30% of r²SCAN's gap or more), so the small cell can hold forms that a film wouldn't. They were all three neutral ones whose filled level lay within 0.3 eV of the conduction edge, three of 13 from there to 0.7, and seven of nine at +1 within 0.6, but none of 13 deeper forms. With electrons kept at the defect, 39 levels moved by 0.05 eV (root mean square; 4% of that gap), and 81 formation energies by 0.06, but 20 others, in which more than five atoms move over 0.5 Å, by 0.18 (15%). At the same structures, 16 r²SCAN levels differed in VASP by 0.04 eV, and 40 formation energies by 0.07 (root mean squares; 3 and 5% of the gap). From each method's conduction edge, 29 levels lay on average 0.57 eV higher in r²SCAN than in the RPA with G₀W₀'s edge, and 0.40 higher in HSE06 (19 and 14% of G₀W₀'s gap). DD-PBE0's and HISS's differed from the RPA's by 2 and 5% of it (root mean squares), though their gaps are 17% wider. Those tests were made before starts that rearrange the film were added at −1. With about twice the starts, that form's energy then stayed within 0.05 eV at 11 of 16 sites, fell at two, by up to 0.7 eV (about half of r²SCAN's gap), and rose at three, by up to 0.5. In cells eight times as large, 20 forms with two electrons trapped beside one H were relaxed again too. Five of the nine whose filled level lay over r²SCAN's conduction edge or within 0.3 eV of it gave them to the band, but none of 11 deeper ones. With their electrons kept, their levels moved by 0.05 eV (root mean square; 3% of r²SCAN's gap). ", "lab_check": "We found no measured thermodynamic level or formation energy of this defect in an amorphous film, so those and their trends with composition are unchecked. In crystalline ZnO, r²SCAN makes H on an O site a shallow donor, as is observed. Five of hydrogen's harmonic wavenumbers in crystalline ZnO and In₂O₃ were 5.3% from measured ones in r²SCAN (root mean square, with the stretches' anharmonicity taken out), which just misses our bar of 5%. This defect's two were 8% low and 5% high. HSE06's gap of amorphous InGaZnO₄ is 21% under measured ones, and DD-PBE0's and HISS's are 8 to 9% over.", "cell": {"atoms": "Ga60 Zn12 O102", "side_Å": 12.8, "film's_density_g/cm³": 5.2}, "site": "cell 8, site 133 (Ga3), an O that was chosen at random, apart from its cell's others", "that_O_in_the_perfect_film": {"its_metals_(and_how_many_O_each_has)": "Ga at 1.89 Å (4 O), Ga at 1.92 Å (5 O), Ga at 1.92 Å (4 O)", "Bader_charge_e": -1.32, "electron's_potential_energy_over_the_mean_at_O_eV": -0.73, "atoms_within_3.5_Å_xyz": "O 0.00 0.00 0.00; Ga 1.70 -0.79 0.22; Ga -1.53 -0.80 0.84; Ga -0.15 1.82 -0.60; O -1.89 1.74 -1.30; O 2.05 1.88 0.83; O -1.21 -2.66 0.08; O -2.19 0.75 1.81; O 1.57 -2.63 0.03; O 2.32 -0.57 1.95; O -0.38 2.99 0.81; O 3.06 -0.11 -0.80; O -1.08 -1.80 2.44; O -3.15 -0.91 -0.12; O 1.03 2.53 -1.85; Ga -1.05 2.15 2.30; Ga 0.11 -3.20 -1.12; Ga 2.07 1.15 2.52"}, "cell's_gap_eV": {"r²SCAN": 2.38, "HSE06": 3.63, "DD-PBE0": 4.95, "HISS": 4.63, "HSE06, relaxed": 3.66}, "calculated_static_permittivity_in_the_correction": 11.0, "charges": [{"charge": "+1", "starting_structures": "28, of which 9 went to another place or bonding", "hydrogen_is": "H on metal", "hydrogen": [{"nearest_O_Å": 2.363, "its_metals": "Ga at 1.56 Å (3 O)", "Bader_charge_e": -0.41}], "has_settled_at_another_O_site": {"its_metals_(and_how_many_O_each_has)": "Ga at 1.87 Å (4 O), Ga at 1.95 Å (5 O), Ga at 2.02 Å (5 O)", "Bader_charge_e": -1.32, "electron's_potential_energy_over_the_mean_at_O_eV": -0.04}, "from_the_chosen_site_Å": 1.03, "film's_change": {"furthest_move": "O by 1.77 Å", "move_over_0.5_Å": "5 O", "bonds_broken": "4 Ga–O and 1 Zn–O", "bonds_made": "2 Ga–O and 2 Zn–O"}, "atoms_within_3.5_Å_xyz": "H 0.00 0.00 0.00; Ga 1.31 -0.34 0.78; O -1.17 1.21 1.66; Ga -1.93 -0.46 1.58; Ga -0.71 2.50 0.29; O 1.29 -2.23 0.72; Ga -0.17 -2.69 -0.39; O 2.70 0.47 -0.11; O -1.57 -2.15 0.75; O -0.15 -1.88 -2.08; O 1.40 0.76 -2.63; O 1.79 0.00 2.55; O 1.47 2.45 1.48; O 0.44 3.02 -1.07; O -2.36 2.31 -0.60; Ga 1.00 -0.93 -3.20", "H's_wavenumbers_cm⁻¹": [1879, 787, 686], "formation_energy_eV": {"r²SCAN": 4.35, "HSE06": 4.5, "DD-PBE0": 5.12, "HISS": 5.17, "HSE06, relaxed": 4.5}, "of_which_the_images'_correction_in_r²SCAN_eV": 0.09, "formation_energy_at_the_chosen_site,_before_it_settles_eV": {"r²SCAN": 4.81, "HSE06": 4.98, "DD-PBE0": 5.57, "HISS": 5.66, "HSE06, relaxed": 4.99}, "to_add_for_a_free_energy_eV": {"for its O, against 0.2 bar of O₂": {"100 °C": -0.39}, "for its H, against 0.05 bar of H₂": {"100 °C": 0.32}, "note": "Those two gases can't be in equilibrium together. In H₂, water sets a far lower potential for O, which wasn't calculated."}}, {"charge": "0", "starting_structures": "12, of which 3 gave electrons to the conduction band and 1 trapped their charge elsewhere in the film", "hydrogen_is": "H on metal", "hydrogen": [{"nearest_O_Å": 2.606, "its_metals": "Ga at 1.61 Å (3 O), Ga at 2.03 Å (4 O)", "Bader_charge_e": -0.47}], "trapped_electrons": {"of_the_highest_filled_level": "Ga with 3 O has 35% (and gains 0.53 e)"}, "from_the_chosen_site_Å": 0.59, "film's_change": {"furthest_move": "O by 1.19 Å", "move_over_0.5_Å": "2 O and 1 Ga", "bonds_broken": "1 Ga–O", "bonds_made": "1 Ga–O"}, "trapped_electrons'_Kohn–Sham_level_eV": {"r²SCAN": 0.05, "HSE06": -0.42, "DD-PBE0": -1.5, "HISS": -0.94, "HSE06, relaxed": -0.52}, "formation_energy_eV": {"r²SCAN": 5.61, "HSE06": 5.58, "DD-PBE0": 5.7, "HISS": 6.01, "HSE06, relaxed": 5.57}}, {"charge": "−1", "starting_structures": "54, of which 3 gave electrons to the conduction band, 3 went to another place or bonding and 3 trapped their charge elsewhere in the film", "hydrogen_is": "H on metal", "hydrogen": [{"nearest_O_Å": 2.551, "its_metals": "Ga at 1.54 Å (4 O), Ga at 2.07 Å (3 O)", "Bader_charge_e": -0.46}], "trapped_electrons": {"of_the_highest_filled_level": "Ga with 3 O has 20% (and gains 0.63 e), Ga with 3 O has 18% (and gains 0.61 e)", "closest_of_those_metals": "Ga–Ga at 2.57 Å, against 3.30 in the perfect film"}, "from_the_chosen_site_Å": 1.08, "film's_change": {"furthest_move": "O by 0.58 Å", "move_over_0.5_Å": "2 O", "bonds_broken": "2 Ga–O"}, "atoms_within_3.5_Å_xyz": "H 0.00 0.00 0.00; Ga -1.45 -0.52 0.10; Ga 1.79 -0.08 -1.03; O -2.08 1.17 0.90; Ga 0.38 1.97 -1.69; O -1.23 -1.64 1.67; O 2.57 -0.03 0.74; O -1.07 -2.36 -0.84; O 1.73 -2.03 -1.02; Ga -0.78 2.47 1.24; O 0.06 3.16 -0.25; O -2.95 -0.56 -1.02; O 0.80 2.17 2.19; Ga -0.68 -0.63 3.10; Ga 2.40 1.64 1.46; O -1.49 2.00 -2.24; Ga 0.30 -2.75 -2.09; Ga -0.86 -3.27 0.79", "H's_wavenumbers_cm⁻¹": [2015, 736, 577], "trapped_electrons'_Kohn–Sham_level_eV": {"r²SCAN": -1.24, "HSE06": -1.98, "DD-PBE0": -3.14, "HISS": -2.67, "HSE06, relaxed": -1.97}, "formation_energy_eV": {"r²SCAN": 5.36, "HSE06": 5.01, "DD-PBE0": 4.57, "HISS": 5.0, "HSE06, relaxed": 4.98}, "of_which_the_images'_correction_in_r²SCAN_eV": 0.11, "to_add_for_a_free_energy_eV": {"for its O, against 0.2 bar of O₂": {"100 °C": -0.39}, "for its H, against 0.05 bar of H₂": {"100 °C": 0.32}, "note": "Those two gases can't be in equilibrium together. In H₂, water sets a far lower potential for O, which wasn't calculated."}}], "level_(+1/−1)_from_the_conduction_edge_eV": {"r²SCAN": 0.51, "HSE06": 0.26, "DD-PBE0": -0.28, "HISS": -0.08, "HSE06, relaxed": 0.24}, "stable_charge_at_the_conduction_edge,_before_any_hop": {"r²SCAN": "+1", "HSE06": "+1", "DD-PBE0": "−1", "HISS": "−1", "HSE06, relaxed": "+1"}, "those_methods_agree_on_it": false, "formation_energy_of_this_site's_vacancy_with_no_H,_before_any_settling_elsewhere,_by_charge_eV": {"0": {"r²SCAN": 4.72, "HSE06": 4.54, "DD-PBE0": 4.65, "HISS": 4.91, "HSE06, relaxed": 4.54}}, "energy_of_filling_it_from_H₂,_for_each_H,_with_electrons_at_the_conduction_edge_eV": {"from charge 0 to +1": {"r²SCAN": 0.1, "HSE06": 0.44, "DD-PBE0": 0.93, "HISS": 0.75, "HSE06, relaxed": 0.45}}, "repeats": [{"method": "Exact exchange with RPA correlation in our DFT code, on r²SCAN's orbitals, with a screening cutoff of 200 eV and at the same k-point and structures. The program warns of so coarse a mesh, but in one InGaZnO₄ cell a 2×2×2 one moved a level and two barriers by under 0.01 eV (about 1% of a barrier). The gap and the edge are G₀W₀'s, on r²SCAN, with a 2×2×2 mesh and a screening cutoff of 100 eV, and the images' correction is r²SCAN's.", "cell's_gap_eV": 4.37, "level_(+1/−1)_from_the_conduction_edge_eV": -0.23}], "notes": ["At charge +1, it settled outside the places or the bonding that were searched, and the values are for where it went.", "At charge 0, in r²SCAN, HSE06 and relaxed HSE06, the highest filled level lies over the conduction edge or within 0.6 eV of it, so in a larger cell the band may take its electrons.", "At charge −1, a start whose charge was trapped further off, and so doesn't count as this defect's, lay 0.5 eV lower in the search."], "note_on_the_runs": "A run of rough relaxations has up to four, with the time of all and the steps of the longest.", "run_times": ["rough r²SCAN relaxations of a search, in our DFT code, 35 runs (174 atoms): 65 to 1,647 s each on 4 vCPUs (AMD EPYC, Intel Xeon).", "relaxations with a learned potential, and not DFT, 2 runs (174 atoms): 6 to 7 s each on one shared H100.", "rough r²SCAN relaxations of a search, in our DFT code, 17 runs (174 atoms): 9 to 54 s each on one H100.", "r²SCAN relaxation and single point, in our DFT code, 5 runs (174 atoms): 12 to 15 s each on one H100.", "single points in HSE06, DD-PBE0, HISS, with the search for lower states, in our DFT code, 5 runs (174 atoms): 38 to 74 s each on one H100.", "HSE06 relaxation and single point, in our DFT code, 5 runs (174 atoms): 21 to 58 s each on one H100.", "r²SCAN force constants by finite differences, in our DFT code, 3 runs (174 atoms): 353 to 424 s each on 8 vCPUs (AMD EPYC 9755).", "the molecule O₂ in each method, in our DFT code (2 atoms): 44 s on one H200.", "the molecule H₂ in each method, in our DFT code (2 atoms): 41 s on one H200.", "single point with r²SCAN, then GW, in our DFT code (174 atoms): 39 s on one H100.", "single point with r²SCAN, then the RPA, in our DFT code, 2 runs (174 atoms): 87 to 88 s each on one H100.", "r²SCAN relaxation and single point, in our DFT code (174 atoms): 141 s on 8 vCPUs (AMD EPYC).", "single points in r²SCAN, HSE06, DD-PBE0, HISS, with the search for lower states, in our DFT code (174 atoms): 127 s on one H100.", "single points in HSE06, with the search for lower states, in our DFT code (174 atoms): 49 s on one H100."]}